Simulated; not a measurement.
{"formula": "Co2FeSi", "space_group": "Fm-3m", "property": "thermal expansion", "method": {"name": "the quasi-harmonic approximation to first order (Grüneisen's relation), by finite displacements in r²SCAN", "program": "The DFT code for the forces and stresses, with our own scripts for the phonons and their sums", "known_error": "In our test of r²SCAN on 24 metals, mostly elements, the mean coefficient near 300 K was typically 10% from the measured one, and nine in ten were within 27%."}, "notes": ["The phonons are frozen waves at 3 special wavevectors, in supercells of up to 16 atoms, with the crystal pulled and pushed by up to 0.8%.", "The modes and the stiffness are kept as at 0 K, so above 300 K a real crystal's coefficient usually rises further than these do.", "The full quasi-harmonic approximation, which lets the crystal soften as it swells and here, as a simplification, takes each frequency as a straight line in the strain, is no surer than the first order.", "In our test, a finer set of wavevectors typically moved the Grüneisen parameter of a group of modes by under 0.1, but by up to 0.4, and its mean frequency by up to 6%.", "The listed modes are at the volume of 0 K, and their Grüneisen parameters are for pressure from all sides. A single mode's is less sure than a group's, above all at a low frequency.", "Left out are defects, melting and other changes of phase, and any anharmonicity beyond the modes' shift with strain.", "The spins are held in their order of 0 K at every temperature, so the change of volume as that order is lost, as in Invar, is left out too, as is their heat capacity.", "In our test the first-order coefficient in plain r²SCAN was 15% too low for Ti, and 11% for Cu.", "In our test of r²SCAN on magnetic metals, the mean coefficient was 1% too high for Fe, 18% too high for Co, 19% too low for Ni (against values from memory), and 2.4 times the measured one for Cr, which is near its Néel point.", "A mean coefficient is over the directions, and at one temperature unless a range is named. The bulk moduli are Reuss's bound. Those at 0 and 300 K are the static lattice's at those temperatures' volumes, so they have only the softening that comes from swelling. The modes are grouped by frequency, and their Grüneisen parameters are weighted by heat capacity. Those, the thermal pressures and any compliances are at the volume of 0 K with zero-point motion, and the mean coefficient is the thermal pressure over three times the modulus there.", "Wavevectors q are in the reciprocal axes of the conventional cell.", "The remaining notes are on the crystal's structure and ground state.", "r²SCAN can give a metal moments that are too large, or that the real one lacks, and can choose the wrong order."], "structure": {"cell": {"a": 5.6}, "sites": [["Co", "8c", 0.25, 0.25, 0.25], ["Fe", "4a", 0, 0, 0], ["Si", "4b", 0.5, 0.5, 0.5]], "relaxed_in": "r²SCAN", "starting_structure": "a calculated one from the Materials Project"}, "values": {"mean_linear_expansion_at_300_K_1e-6_per_K": 8.1, "mean_linear_expansion_by_temperature_1e-6_per_K": {"100 K": 3.4, "200 K": 6.9, "300 K": 8.1, "400 K": 8.6, "500 K": 8.8, "700 K": 8.9, "1000 K": 8.9, "1300 K": 8.8}, "mean_linear_expansion_from_300_to_1000_K_1e-6_per_K": 8.8, "fully_quasi_harmonic_expansion_at_300_K_1e-6_per_K": 8.4, "electrons_part_of_expansion_1e-6_per_K": -0.1, "mean_gruneisen_parameter_at_300_K": 1.61, "mean_frequency_by_third_of_the_modes_cm-1": {"lowest": 179, "middle": 247, "highest": 334}, "gruneisen_parameter_by_third_of_the_modes": {"lowest": 1.4, "middle": 1.7, "highest": 1.9}, "part_of_mean_expansion_by_third_of_the_modes_1e-6_per_K": {"lowest": 2.4, "middle": 2.9, "highest": 2.9}, "thermal_pressure_at_300_K_MPa_per_K": 5.4, "zero_point_swelling_percent_of_volume": 0.53, "volume_at_300_K_Å3_per_atom": 11.08, "density_at_300_K_g_per_cm3": 7.56, "static_bulk_modulus_GPa": 225, "bulk_modulus_at_0_K_GPa": 221, "bulk_modulus_at_300_K_GPa": 218, "heat_capacity_at_constant_pressure_at_300_K_J_per_K_mol_atoms": 22.3, "specific_heat_at_300_K_J_per_g_K": 0.443, "electrons_part_of_heat_capacity_J_per_K_mol_atoms": 0.1, "calculated_wavevectors": [{"at": "q = (1/2, 0, 0)", "percent_of_zone": 25.0, "modes_as_cm-1_and_gruneisen_parameter": [[126, 1.6], [126, 1.6], [179, 1.75], [216, 1.34], [216, 1.34], [243, 1.74], [255, 1.79], [281, 1.98], [281, 1.98], [342, 2.08], [342, 2.08], [376, 1.39]]}, {"at": "q = (1/2, 1/2, 0)", "percent_of_zone": 50.0, "modes_as_cm-1_and_gruneisen_parameter": [[126, 1.0], [165, 1.5], [203, 1.14], [211, 1.24], [236, 1.75], [246, 1.79], [262, 1.85], [269, 1.92], [302, 1.72], [337, 2.07], [342, 2.01], [345, 1.64]]}, {"at": "W", "percent_of_zone": 25.0, "modes_as_cm-1_and_gruneisen_parameter": [[194, 1.13], [201, 1.36], [201, 1.36], [204, 1.81], [219, 1.73], [230, 1.08], [244, 1.75], [244, 1.75], [300, 2.05], [344, 2.08], [356, 1.9], [356, 1.9]]}]}, "ground_state": {"method": "r²SCAN", "program": "dft", "energy_above_hull_meV_per_atom": 0, "magnetic_order": "ferromagnetic"}, "notes_on_the_results": {"notes": ["The wavevectors were chosen by the learned potential PET-OMat, which gives 9.6 × 10⁻⁶/K for the mean coefficient, on a structure that the potential relaxed and DFT didn't. In our tests such a set typically missed a denser one's mean coefficient by 1%, and one time in ten by 4%.", "No mode at these wavevectors has a negative Grüneisen parameter.", "In DFT the crystal has no imaginary mode at the wavevectors that were calculated for these numbers, near the volume that zero-point motion gives it. The electrons are smeared by 0.25 eV, which can hide an instability that comes from states near the Fermi level. The crystal is stable throughout the zone in the learned potential PET-OMat, on a structure that the potential relaxed and DFT didn't.", "A separate calculation of its harmonic spectrum, by frozen waves, found no imaginary mode at its own wavevectors."]}, "run_times": {"this_property": ["The learned potential PET-OMat, relaxation, and quasi-harmonic phonons in supercells (4-atom unit cell): 37 s on 4 vCPUs (AMD EPYC).", "r²SCAN single point, 6 runs (4 atoms, 15×15×15 k-mesh, spin-polarised): 12 to 13 s each on 4 vCPUs (AMD EPYC), summing to 75 s.", "r²SCAN single point, 10 runs (16 atoms, spin-polarised): from 32 s (144 k-points) to 46 s (180 k-points) on 16 vCPUs (AMD EPYC), summing to 6.6 min.", "Together these used 1.9 vCPU-hours."]}}